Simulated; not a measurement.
{"formula": "NdCo2As2", "space_group": "I4/mmm", "property": "magnetic moments under pressure", "method": {"name": "r²SCAN, from cells of slightly less and more volume with the shape and atoms relaxed, at 0 K", "program": "our DFT code", "known_error": "In our tests of r²SCAN on three strongly magnetic metals, the net moment's fall with pressure was within 12% of the measured one in two of them, but three times too small in YFe₂, and in 29 crystals whose d ln m/d ln V was 1 or more, another meta-GGA found no magnetic order in half, and typically differed by a factor of two in the rest; none of those tests used our PAW files with 4f in the core."}, "notes": ["The remaining notes are on the crystal's structure and ground state.", "Nd is calculated as trivalent, with its 4f electrons held in the core, so their moment and levels are left out. Its PAW file is pslibrary's, regenerated with an added f projector that was set by agreement with VASP.", "r²SCAN puts the magnetic metals Cr, Fe and Co too low in energy beside many of their compounds, so one that has been made can seem unstable, most of all where that element is among its competing phases.", "r²SCAN can give a metal moments that are too large, or that the real one lacks, and can choose the wrong order."], "caution": "The crystal's structure or ground state is in some doubt; see the notes after the results.", "structure": {"cell": {"a": 4.041, "c": 10.109}, "sites": [["Nd", "2a", 0, 0, 0], ["Co", "4d", 0, 0.5, 0.25], ["As", "4e", 0, 0, 0.3635]], "relaxed_in": "r²SCAN", "starting_structure": "a calculated one from the Materials Project"}, "values": {"log_moment_slope_with_log_volume": 0.94, "hydrostatic_bulk_modulus_GPa": 112}, "ground_state": {"method": "r²SCAN", "program": "our DFT code", "energy_above_hull_meV_per_atom": 65, "magnetic_order_without_4f_moments": "ferromagnetic", "kind_of_order_is_decided_in_this_method": false}, "notes_on_the_results": {"notes": ["With 2% less and more volume (steps of 0.02 in ln V), and the shape and atoms relaxed, in the same magnetic order, the pressure changes by +2.43 and −2.05 GPa, which is a bulk modulus of 112 GPa. Each 1% of volume changes a by 0.23% and c by 0.54%.", "The integral of the spin density's size, which is 0.46 μB per atom, changes by −1.66% when squeezed and by +2.08% when stretched, so d ln m/d ln V is 0.94. The net moment changes by −0.033 and +0.047 μB per formula unit.", "The remaining notes are on the crystal's structure and ground state.", "Learned potentials relaxed some other structures of this formula and put them higher, and DFT didn't calculate them, so one may still be lower.", "The magnetic order is undecided, since the lowest states are too close to rank with confidence."]}, "run_times": {"this_property": ["Our DFT code, r²SCAN relaxation in a fixed cell, 7 runs (5 atoms, 1,125 k-points, spin-polarised): from 11 s (3 steps) to 23 s (2 steps) on 16 vCPUs, summing to 98 s."]}}